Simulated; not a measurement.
{"formula": "Ba6TeS5", "space_group": "C2/m", "property": "phonon spectrum", "method": {"name": "harmonic phonons by finite displacements in r²SCAN+rVV10", "program": "The DFT code for the forces and phonopy 4.13 for the interpolation, with our own scripts for the force constants and sums", "known_error": "In our tests of r²SCAN on insulators without moments, the highest optical frequency at Γ, without any longitudinal shift, was typically 1.3% from the measured one (91 crystals) and the entropy at 298 K 1.2% (62), with nine in ten within about 6 and 4%, but one soft polar mode was 30% too low."}, "notes": ["The force constants are from frozen waves at 6 distinct wavevectors, on a superlattice that is at least 15 Å across.", "The LO–TO splitting is from Born charges and ε∞ found by perturbation theory with r²SCAN.", "The optical frequencies at Γ are without the shift of the longitudinal modes.", "The sums over the modes are given whether or not the crystal survives to each temperature, and leave out anharmonicity and thermal expansion.", "An instability between the calculated wavevectors could be missed, as could a weak one to a uniform strain.", "The Debye temperature is that of a Debye spectrum with the same mean frequency, and can lie far from the usual one, which rests on the sound waves.", "The dispersion's lines are in the reciprocal axes of the conventional cell, and run from Γ up to the wave that doubles the primitive cell. A point with * is interpolated, which is least sure for the lowest branches, and can make a real mode imaginary. At ζ = 0 the longitudinal modes have their shift for that direction.", "Wavevectors q are in the reciprocal axes of the conventional cell. After ≡ comes the shortest equivalent one.", "The values leave out spin–orbit coupling.", "The remaining notes are on the crystal's structure and ground state.", "The gap in r²SCAN+rVV10 is typically 20 to 30% too narrow, by our tests.", "With spin–orbit coupling a gap in r²SCAN+rVV10 is usually too narrow, so it needn't be nearer the real one than the gap without."], "structure": {"cell": {"a": 7.965, "b": 13.789, "c": 7.955, "beta": 109.55}, "sites": [["Ba", "4i", 0.2614, 0, 0.7402], ["Ba", "8j", 0.2397, 0.3255, 0.7443], ["Te", "2a", 0, 0, 0], ["S", "2d", 0, 0.5, 0.5], ["S", "4g", 0, 0.333, 0], ["S", "4h", 0, 0.1642, 0.5]], "relaxed_in": "r²SCAN+rVV10", "starting_structure": "a calculated one from the Alexandria database"}, "values": {"has_imaginary_modes": false, "highest_frequency_cm-1": 251, "optical_frequencies_at_gamma_cm-1": [64, 68, 68, 69, 71, 75, 80, 84, 87, 92, 92, 105, 107, 111, 118, 119, 126, 132, 136, 142, 144, 151, 156, 161, 166, 168, 168, 173, 183, 196, 198, 199, 222], "highest_longitudinal_frequency_at_gamma_cm-1": 251, "frequencies_at_zone_boundary_cm-1": {"q = (1, 0, 0) ≡ (0, 1, 0)": [44, 46, 54, 56, 58, 59, 68, 72, 75, 76, 82, 86, 88, 91, 94, 100, 109, 119, 121, 128, 132, 138, 143, 148, 154, 157, 159, 168, 168, 170, 173, 195, 199, 208, 221, 237], "q = (1/2, 1/2, 0)": [46, 48, 56, 58, 61, 68, 71, 72, 75, 76, 78, 86, 90, 96, 98, 100, 105, 111, 122, 126, 127, 139, 145, 150, 153, 157, 161, 167, 170, 182, 183, 187, 196, 210, 213, 236], "q = (1/2, 1/2, 1/2)": [50, 51, 52, 56, 59, 61, 65, 66, 68, 70, 73, 86, 88, 95, 100, 105, 111, 119, 121, 126, 132, 138, 145, 145, 149, 156, 159, 165, 167, 171, 181, 190, 207, 209, 219, 226], "q = (0, 0, 1/2)": [51, 51, 53, 54, 65, 69, 72, 76, 77, 80, 80, 85, 87, 90, 93, 107, 107, 108, 121, 124, 128, 138, 146, 149, 159, 160, 161, 162, 170, 176, 186, 193, 194, 203, 220, 245], "q = (1, 0, 1/2) ≡ (0, 1, 1/2)": [53, 53, 56, 58, 62, 64, 66, 66, 70, 72, 73, 86, 94, 95, 102, 106, 110, 110, 120, 124, 130, 143, 143, 145, 154, 158, 161, 162, 168, 183, 184, 193, 197, 207, 212, 226]}, "dispersion_cm-1": {"(ζ, 0, 0)": {"ζ = 0": [0, 0, 0, 65, 68, 68, 69, 72, 76, 80, 84, 87, 92, 92, 105, 107, 111, 119, 120, 126, 132, 142, 142, 148, 151, 161, 166, 168, 168, 173, 183, 190, 196, 199, 221, 245], "ζ = 1/2*": [52, 52, 54, 55, 61, 65, 68, 71, 76, 77, 81, 83, 85, 94, 102, 103, 109, 111, 120, 124, 127, 139, 146, 150, 153, 155, 163, 167, 168, 180, 186, 190, 197, 205, 215, 237], "ζ = 1": [44, 46, 54, 56, 58, 59, 68, 72, 75, 76, 82, 86, 88, 91, 94, 100, 109, 119, 121, 128, 132, 138, 143, 148, 154, 157, 159, 168, 168, 170, 173, 195, 199, 208, 221, 237]}, "(0, ζ, 0)": {"ζ = 0": [0, 0, 0, 64, 68, 68, 70, 71, 75, 80, 84, 87, 92, 95, 105, 107, 111, 118, 119, 126, 132, 136, 144, 151, 156, 161, 166, 168, 168, 172, 173, 196, 198, 199, 222, 244], "ζ = 1/2*": [23, 34, 46, 59, 63, 66, 69, 71, 73, 76, 81, 83, 89, 90, 98, 112, 114, 119, 120, 128, 130, 137, 144, 153, 156, 158, 160, 167, 169, 171, 171, 195, 201, 203, 221, 241], "ζ = 1": [44, 46, 54, 56, 58, 59, 68, 72, 75, 76, 82, 86, 88, 91, 94, 100, 109, 119, 121, 128, 132, 138, 143, 148, 154, 157, 159, 168, 168, 170, 173, 195, 199, 208, 221, 237]}, "(0, 0, ζ)": {"ζ = 0": [0, 0, 0, 66, 68, 68, 69, 72, 75, 80, 84, 87, 92, 92, 105, 107, 111, 119, 120, 126, 132, 136, 142, 151, 154, 161, 166, 168, 168, 172, 183, 196, 197, 199, 214, 248], "ζ = 1/4*": [29, 29, 42, 64, 65, 68, 69, 70, 79, 79, 83, 84, 87, 101, 102, 104, 107, 114, 124, 124, 126, 138, 143, 151, 155, 161, 163, 164, 169, 174, 185, 195, 196, 201, 217, 247], "ζ = 1/2": [51, 51, 53, 54, 65, 69, 72, 76, 77, 80, 80, 85, 87, 90, 93, 107, 107, 108, 121, 124, 128, 138, 146, 149, 159, 160, 161, 162, 170, 176, 186, 193, 194, 203, 220, 245]}}, "density_of_states": {"bin_width_cm-1": 20, "percent_of_modes": [0, 2, 9, 19, 11, 10, 10, 12, 12, 6, 6, 3, 1]}, "mean_frequency_cm-1": 122, "mean_frequency_by_element_cm-1": {"Ba": 87, "Te": 96, "S": 170}, "debye_temperature_of_the_mean_frequency_K": 235, "widest_gap_cm-1": 0, "zero_point_energy_meV_per_atom": 22.7, "vibrational_free_energy_meV_per_atom": {"50 K": 22, "100 K": 16, "200 K": -10, "298 K": -47, "600 K": -206, "1000 K": -476}, "vibrational_entropy_J_per_K_mol_atoms": {"50 K": 6.2, "100 K": 16.8, "200 K": 31.7, "298 K": 41.2, "600 K": 58.3, "1000 K": 71.0}, "isochoric_heat_capacity_J_per_K_mol_atoms": {"50 K": 11.0, "100 K": 19.1, "200 K": 23.2, "298 K": 24.1, "600 K": 24.7, "1000 K": 24.9}, "isochoric_specific_heat_at_298_K_J_per_g_K": 0.26, "mean_on_site_force_constant_N_per_m": {"Ba": 70, "Te": 78, "S": 57}, "rms_displacement_along_one_axis_at_298_K_Å": {"Ba": 0.105, "Te": 0.104, "S": 0.11}, "rms_displacement_along_one_axis_at_0_K_Å": {"Ba": 0.04, "Te": 0.04, "S": 0.058}, "rms_displacement_by_axis_at_298_K_Å": {"Ba": {"a": 0.105, "b": 0.105, "c": 0.105}, "Te": {"a": 0.103, "b": 0.103, "c": 0.104}, "S": {"a": 0.11, "b": 0.11, "c": 0.111}}}, "ground_state": {"method": "r²SCAN+rVV10", "program": "dft", "energy_above_hull_meV_per_atom": 27, "magnetic_order": "none"}, "notes_on_the_results": {"notes": ["The zone's boundary is listed only where a wave doubles the cell. The softest mode there has 63% of its kinetic energy on Ba and 28% on Te. Te moves furthest.", "The spectrum has no gap wider than 6 cm⁻¹."]}, "run_times": {"this_property": ["r²SCAN+rVV10 single point (12 atoms, 4×4×4 k-mesh): 27 s on 4 vCPUs (AMD EPYC).", "r²SCAN+rVV10 single point, 98 runs: from 8 s (12 atoms, 4×4×4 k-mesh) to 26 s (24 atoms, 32 k-points) on 16 vCPUs (AMD EPYC), summing to 31 min.", "r²SCAN DFPT permittivity and Born charges with their ground state (12 atoms, 36 k-points, further k-points of its own for the field's response): 29 s on 16 vCPUs (AMD EPYC).", "phonopy, phonon spectrum and thermal properties from given force constants (12 atoms): 3 s on 4 vCPUs (AMD EPYC).", "phonopy, phonon density of states from given force constants (12 atoms): 2 s on 4 vCPUs (AMD EPYC).", "phonopy, phonon dispersion from given force constants (12 atoms): 2 s on 4 vCPUs (AMD EPYC).", "Together these used 8.3 vCPU-hours."]}}